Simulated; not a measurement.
{"formula": "Hf2Pd2Al", "space_group": "P4/mbm", "property": "Bader charges", "method": {"name": "r²SCAN, with Bader's analysis of the density", "program": "our DFT code", "known_error": "In our tests on over 100 crystals, our DFT code's and VASP's mean charges of an element differed by 0.01 e in the median, and by about 0.3 e at most, in perchlorates, where our DFT code's match a calculation with all the electrons."}, "notes": ["A Bader charge is not an oxidation state: in a salt it's usually smaller, and in an alloy it also counts how the atoms share the space.", "Our own script averages the atoms' charges, and gives any maximum of the density on a bond between two like atoms of a non-metal or metalloid to those atoms.", "Electrons between the atoms, as in an electride, count as an atom's unless the density has a maximum there.", "The values leave out spin–orbit coupling."], "values": {"mean_charges_e": {"Hf": 1.68, "Pd": -1.82, "Al": 0.28}, "mean_basin_volumes_Å3": {"Hf": 14.1, "Pd": 22.7, "Al": 17.2}}, "structure": {"cell": {"a": 7.331, "c": 3.377}, "sites": [["Hf", "4g", 0.1705, 0.6705, 0], ["Pd", "4h", 0.3689, 0.8689, 0.5], ["Al", "2b", 0, 0, 0.5]], "relaxed_in": "r²SCAN", "starting_structure": "a calculated one from the Alexandria database"}, "ground_state": {"method": "r²SCAN", "program": "our DFT code", "energy_above_hull_meV_per_atom": 64, "magnetic_order": "none"}, "run_times": {"this_property": ["Our DFT code, r²SCAN single point with Bader charges (10 atoms, 500 k-points): 43 s on 4 vCPUs (Intel Xeon)."]}}